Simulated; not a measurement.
{"material": "Fd-3m MgCu₂(111) on Fm-3m Ag(111)", "family": "joints between two conductors", "design": {"substrate": "Ag", "film": "MgCu2", "fit": 1}, "method": "One abrupt interface between two stoichiometric slabs in vacuum, at 0 K, with the film strained to the substrate. Indices are on the axes of each space group's standard setting. Each crystal was relaxed beforehand in r²SCAN+rVV10 in VASP. The learned potential PET-MAD ranked its faces and endings, and with D3 chose the arrangement, and but for magnetic metals and some other magnets set the film's thinning and inner displacements and each slab's far face, which DFT holds as they are. r²SCAN+rVV10 in our DFT code (PAW, 480 eV, dipole correction) relaxed up to 6 Å on each side of the interface, and the same atoms of each slab alone, for up to three pairs of endings. The values are those of the pair with the highest work of separation less the cost of its two cuts, which is the potential's less what the bare slabs gain in DFT.", "check_against_measurements": {"summary": "The works were compared with published values for 30 pairs. The 6 pairs of solid elements, whose values rest on estimated surface energies, were 0.27 J/m² off (root mean square), but the 24 of a metal on a carbide, nitride or boride, mostly measured as liquid drops and then raised by 28% (the median by which the solid metals' calculated surface energies exceed their liquids' measured surface tensions), were 1.3 J/m² too high on average, and their differences hardly beat predicting none (1.15 against 1.26 J/m²). The work functions of 41 faces, nearly all of elements, were 0.31 eV off, and 0.11 eV too low on average. Works between other compounds, and the distance, are unchecked. About a fifth of the library was added after this comparison: most of its magnets, ordered alloys and semimetals, every crystal of over 24 atoms, and those with Pr, Nd or a noble gas.", "properties": {"work of separation": {"bar": "missed, with an error in a change of 1.18 J/m², against a bar of 0.45 and 1.44 for predicting no change", "least_change_taken_as_resolved": "1.45 J/m²"}, "contact potential": {"bar": "missed, with an error in a change of 0.41 eV, against a bar of 0.30 and 0.82 for predicting no change", "least_change_taken_as_resolved": "0.45 eV"}}}, "warnings": ["Nothing tests how far the two crystals would react in time, or whether this interface could be grown. Other faces, endings or oxygen contents can give very different values."], "substrate": {"formula": "Ag", "space_group": "Fm-3m", "lattice_lengths_A": [4.083, 4.083, 4.083], "face": "(111)", "cells_in_the_ending": 1, "outer_planes_before_relaxing": "Ag, Ag at 2.4 Å", "bare_work_function_eV": 4.51}, "film": {"formula": "MgCu2", "space_group": "Fd-3m", "lattice_lengths_A": [6.94, 6.94, 6.94], "face": "(111)", "cells_in_the_ending": 1, "outer_planes_before_relaxing": "Cu₃, Mg at 1.5 Å, Cu at 2.0 Å, Mg at 2.5 Å", "on_the_relaxed_bare_face": "each element's outermost atom lies at a depth of 0.0 Å for Cu and 1.2 Å for Mg", "note": "The lattice lengths are the unstrained crystal's, and the bare levels the strained film's.", "bare_work_function_eV": 4.49}, "fit": "1 cell of MgCu₂(111) on 3 of Ag(111), with [1-10] along [1-21], in 21.7 Å² and 33 atoms; the film is strained by +1.9% and +1.9% in the plane and −1.1% along its normal", "values": {"work_of_separation_J_per_m2": 2.68, "shortest_distance_across_A": 2.65, "contact_potential_eV": -0.02}, "standard_errors": {}, "definitions": {"work_of_separation_J_per_m2": "The energy to part the interface into two relaxed slabs, with the film still strained.", "shortest_distance_across_A": "The shortest distance between an atom of the substrate and one of the film.", "contact_potential_eV": "The film's work function less the substrate's, on the bare faces that join."}, "search": ["the learned potential PET-MAD, with D3's dispersion, relaxed 30 placings of 3 pairs of endings, and has a work of separation of 2.92 J/m² for this one", "MgCu₂ ends, before relaxing and in one cell of its face, in Cu₃, Mg at 1.5 Å, Cu at 2.0 Å, Mg at 2.5 Å"], "other_endings": ["in the same DFT with MgCu₂ ending in Mg, Cu at 0.5 Å, Mg at 1.0 Å, Cu₃ at 2.5 Å, which ranks 0.35 J/m² behind: contact potential −0.56 eV and work of separation 2.33 J/m², with a bare work function of 3.95 eV for MgCu₂ and Mg–Ag nearest across (its joined cell's furthest atom, of Mg, moved 0.29 Å)", "in the same DFT with MgCu₂ ending in Mg, Cu₃ at 1.5 Å, which ranks 1.09 J/m² behind: contact potential −1.10 eV and work of separation 1.70 J/m², with a bare work function of 3.41 eV for MgCu₂ and Mg–Ag nearest across (its joined cell's furthest atom, of Ag, moved 0.53 Å)"], "bonding": "shortest distance across 2.65 Å (Cu–Ag, the film's atom first); contacts within 1.17 times their covalent radii and 0.7 Å of both atoms' shortest: Cu–Ag 55.4 per nm² at 2.65–2.96 Å, Mg–Ag 4.6 per nm² at 2.93 Å", "structure": {"cell_A": [[0.0, 5.0, 0.0], [-4.33, -2.5, 0.0], [0.0, 0.0, 35.84]], "symbols": "Ag Ag Ag Ag Ag Ag Ag Ag Ag Ag Ag Ag Ag Ag Ag Mg Cu Mg Cu Cu Cu Mg Cu Mg Cu Cu Cu Mg Cu Mg Cu Cu Cu", "substrate_atoms": 15, "positions_from_the_learned_potential_A": [[-2.89, 1.67, 7.08], [-2.89, -0.0, 9.44], [-1.44, 0.83, 11.79], [-2.86, 1.68, 14.14], [-2.89, 0.0, 16.39], [-4.33, -0.83, 7.08], [-4.33, 2.5, 9.44], [-2.89, 3.33, 11.79], [-0.03, 1.68, 14.14], [-4.32, 2.5, 16.38], [-1.44, 4.17, 7.08], [-1.44, 2.5, 9.44], [0.0, 3.33, 11.79], [-1.45, 4.14, 14.14], [-1.44, 2.5, 17.03], [-1.44, 2.51, 28.76], [-4.33, -2.49, 28.39], [-2.88, 0.01, 27.89], [-0.72, 1.26, 26.42], [-2.89, 2.51, 26.42], [-0.72, 3.76, 26.42], [-2.88, 0.01, 24.91], [-1.44, 2.51, 24.45], [-4.33, -2.49, 23.98], [-2.16, -1.25, 22.49], [-0.0, 2.51, 22.49], [-2.16, 1.27, 22.49], [-0.0, 0.01, 21.02], [-2.88, 0.01, 20.55], [-1.44, 2.51, 19.97], [-3.62, 1.27, 18.62], [-1.42, 0.01, 18.62], [-3.61, -1.25, 18.62]], "relaxed_positions_A": [[-2.89, 1.67, 7.08], [-2.89, -0.0, 9.44], [-1.44, 0.83, 11.79], [-2.85, 1.68, 14.13], [-2.87, -0.0, 16.39], [-4.33, -0.83, 7.08], [-4.33, 2.5, 9.44], [-2.89, 3.33, 11.79], [-0.02, 1.68, 14.13], [-4.32, 2.5, 16.38], [-1.44, 4.17, 7.08], [-1.44, 2.5, 9.44], [0.0, 3.33, 11.79], [-1.44, 4.13, 14.13], [-1.43, 2.5, 17.05], [-1.44, 2.5, 28.81], [-4.33, -2.5, 28.43], [-2.89, 0.0, 27.93], [-0.72, 1.25, 26.46], [-2.89, 2.5, 26.46], [-0.72, 3.75, 26.46], [-2.89, 0.0, 24.95], [-1.44, 2.5, 24.5], [-4.33, -2.5, 24.03], [-2.16, -1.24, 22.52], [0.0, 2.51, 22.52], [-2.16, 1.26, 22.52], [0.01, 0.01, 21.04], [-2.88, 0.01, 20.56], [-1.44, 2.51, 19.98], [-3.61, 1.27, 18.61], [-1.42, 0.01, 18.61], [-3.61, -1.26, 18.62]], "largest_force_eV_per_A": 0.016}, "run_times": ["structure search with the learned potential PET-MAD and D3 (33 atoms): 105 s on 16 vCPUs (AMD EPYC).", "r²SCAN+rVV10 relaxation of a slab in our DFT code, 7 runs (15 to 33 atoms): 14 to 63 s each on 16 vCPUs (AMD EPYC, Intel Xeon).", "r²SCAN+rVV10 single point of a slab in our DFT code, 7 runs (15 to 33 atoms): 14 to 70 s each on 16 vCPUs (AMD EPYC, Intel Xeon)."]}